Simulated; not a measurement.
{"formula": "Ti2Pt4Zn3", "space_group": "C2/m", "property": "relaxed structure and formation energy", "method": {"name": "r²SCAN", "program": "our DFT code", "known_error": "On alloys and other crystals with few anions or none in our tests, it missed measured formation enthalpies by 0.05 eV per atom and volumes by 1.5% on average. Its competing phases and elements may have used any of our builds. Put on one zero, their energies agreed within 0.13 meV per atom in nine of ten, but about one magnetic run in fifty ended in another state."}, "notes": ["A learned potential took the relaxation's first steps, and DFT finished it. No distortion of lower symmetry was looked for, except any that an order of spins or orbitals brings, so the crystal may be unstable against one.", "The values with spin–orbit coupling rest on a further run, with no atom moved. All the others leave it out. In our tests on six compounds, our DFT code and VASP differed by 0.01 eV per atom on average in the coupling's effect on the formation energy.", "The hull is built from a list of measured and predicted phases of these elements, in the same method. Most of those were relaxed by a learned potential and then loosely by DFT, which in a few left the potential's cell as it was.", "In our tests the cohesive energies of 22 transition metals missed by 0.4 eV per atom on average, and a compound carries its elements' errors in proportion.", "The states at the Fermi level are averaged over about 0.1 eV.", "A label such as Pt1 counts that element's sites, in the structure's order.", "The formation energy is relative to ω-Ti (lower in r²SCAN than its usual form), fcc Pt and hcp Zn.", "Our list of phases has no other structure of this formula, so none was compared."], "values": {"formation_energy_eV_per_atom": -0.787, "energy_above_hull_meV_per_atom": 36, "cohesive_energy_eV_per_atom": 4.84, "band_gap_eV": 0.0, "states_at_fermi_level_per_eV_per_atom": 0.39, "unenhanced_sommerfeld_coefficient_mJ_per_K2_per_mol_of_atoms": 0.92, "density_g_per_cm3": 13.48, "volume_Å3_per_atom": 14.67, "magnetic_order": "none", "formation_energy_with_spin_orbit_eV_per_atom": -0.77, "band_gap_with_spin_orbit_eV": 0.0, "states_at_fermi_level_with_spin_orbit_per_eV_per_atom": 0.4, "dimensions_of_bonding": 3, "is_polar": false, "nearest_neighbours_Å": {"Zn–Zn": 2.52, "Pt–Zn": 2.63, "Ti–Pt": 2.66}, "neighbours": {"Ti": "7 Pt at 2.66 to 2.79 Å and 5 Zn (2 at 2.80, 2 at 2.81 and 1 at 2.84 Å) [cuboctahedron]", "Pt1": "6 Zn at 2.63 to 2.78 Å, 3 Ti (2 at 2.66 and 1 at 2.79 Å) and 3 Pt (2 at 2.83 and 1 at 2.95 Å) [cuboctahedron]", "Pt2": "4 Zn (2 at 2.69, 1 at 2.75 and 1 at 2.76 Å), 4 Ti (2 at 2.69, 1 at 2.71 and 1 at 2.74 Å) and 4 Pt (2 at 2.81 and 2 at 2.83 Å) [cuboctahedron]", "Zn1": "8 Pt (6 at 2.69 and 2 at 2.75 Å) and 4 Ti at 2.81 Å [cuboctahedron]", "Zn2": "3 Zn (1 at 2.52 and 2 at 2.84 Å), 6 Pt at 2.63 to 2.78 Å and 3 Ti (2 at 2.80 and 1 at 2.84 Å) [cuboctahedron]"}, "shortest_distances_of_other_pairs_Å": {"Ti–Ti": 3.93}, "lowest_mixture_of_other_formulas": [{"formula": "TiPt2Zn", "space_group": "I4/mmm", "share_of_atoms": 0.741, "formation_energy_eV_per_atom": -0.906, "structure_is_from": "our own calculations"}, {"formula": "PtZn3", "space_group": "I4/mmm", "share_of_atoms": 0.148, "formation_energy_eV_per_atom": -0.441, "structure_is_from": "the Materials Project"}, {"formula": "TiPtZn", "space_group": "Cmcm", "share_of_atoms": 0.111, "formation_energy_eV_per_atom": -0.786, "structure_is_by_analogy": true}], "energy_above_that_mixture_meV_per_atom": 36}, "structure": {"cell": {"a": 8.43, "b": 3.928, "c": 8.3, "beta": 106.05}, "sites": [["Ti", "4i", 0.3232, 0, 0.7796], ["Pt", "4i", 0.0211, 0, 0.3296], ["Pt", "4i", 0.3388, 0, 0.1098], ["Zn", "2a", 0, 0, 0], ["Zn", "4i", 0.3448, 0, 0.4442]], "relaxed_in": "r²SCAN", "before_relaxation": {"source": "a calculated one from the Alexandria database", "space_group": "C2/m", "cell": {"a": 8.503, "b": 3.969, "c": 8.35, "beta": 106.08}, "sites": [["Ti", "4i", 0.3235, 0, 0.7797], ["Pt", "4i", 0.0203, 0, 0.3294], ["Pt", "4i", 0.339, 0, 0.1096], ["Zn", "2a", 0, 0, 0], ["Zn", "4i", 0.3441, 0, 0.4437]]}}, "notes_on_the_results": {"notes": ["No lower state came from starting with parallel or opposed spins."]}, "run_times": {"relaxation_and_ground_state": ["The learned potential PET-MAD, first guess at the structure, which DFT may not use (9 atoms): 11 s on 4 vCPUs (AMD EPYC).", "Our DFT code, r²SCAN single point, 4 runs (9 atoms): from 9 s (72 k-points, spin-polarised) to 14 s (300 k-points, light settings) on 4 vCPUs (AMD EPYC), summing to 50 s.", "Our DFT code, r²SCAN single point, 9 runs: from 7 s (9 atoms, 288 k-points, spin-polarised, light settings) to 28 s (18 atoms, 144 k-points, spin-polarised, light settings) on 16 vCPUs (AMD EPYC), summing to 2.2 min.", "Our DFT code, r²SCAN relaxation (9 atoms, 300 k-points, 6 steps): 11 s on 16 vCPUs (AMD EPYC).", "Our DFT code, r²SCAN single point with band energies (9 atoms, 320 k-points, bands at 432 k-points): 19 s on 16 vCPUs (AMD EPYC).", "Our DFT code, r²SCAN single point with density of states (9 atoms, 144 k-points, 1,152-point k-mesh for the density of states): 11 s on 16 vCPUs (AMD EPYC).", "Our DFT code, r²SCAN+SOC single point with density of states (9 atoms, 144 k-points, 1,152-point k-mesh for the density of states): 37 s on 16 vCPUs (AMD EPYC).", "Together these used 60 vCPU-minutes."]}}